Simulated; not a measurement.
{"formula": "Mn4AuSiC2", "space_group": "P-6m2", "property": "orbital make-up of the electronic states", "method": {"name": "r²SCAN, with Löwdin's projections of the states", "program": "our DFT code", "known_error": "In our tests on 61 crystals, our DFT code and VASP agreed within 0.05 eV on a centre and 1 point on a share nine times in ten, but another choice of orbitals often changes a share by 10 to 60% of itself, and typically moves a centre by 0.1 eV, or by 0.3 for an early metal's d and 0.7 for a metal's p."}, "notes": ["Our DFT code projects the states on free atoms' orbitals, made orthogonal by Löwdin's method, and our own script averages over energy, so counts and shares are approximate.", "A shell's centre is the mean energy of the middle 80% of its filled states, over all its element's atoms, and its marks are the means around their 10% and 90% points. Its count includes its share of the bonds, so a formally empty shell has one too.", "Energies are from the Fermi level, and states are counted down to −12 eV, or −17 for Si 3p and C 2p. A shell may have gaps between its marks, so its centre is a mean and needn't be a level. Weight in a distant band can pull a mark far out, and the centre too.", "Densities of states are of both spins, and are converged to about 5%, except beside narrow peaks and in dips. Those at the Fermi level are averaged over about 0.1 eV, so beside a steep edge they take in its tail.", "The rest of the states lies in shells that aren't named, such as most elements' outer s, or in no orbital, as between the atoms. Most metals' empty p shells aren't projected on, so their neighbours' counts and shares take in part of that weight.", "These states are calculated without spin–orbit coupling, which would split Au 5d.", "The remaining notes are on the crystal's structure and ground state.", "r²SCAN can give a metal moments that are too large, or that the real one lacks, and can choose the wrong order."], "structure": {"cell": {"a": 2.884, "c": 12.611}, "sites": [["Mn", "2g", 0, 0, 0.3495], ["Mn", "2h", "1/3", "2/3", 0.1764], ["Au", "1a", 0, 0, 0], ["Si", "1d", "1/3", "2/3", 0.5], ["C", "2i", "2/3", "1/3", 0.2605]], "relaxed_in": "r²SCAN", "starting_structure": "a calculated one from the Open Quantum Materials Database"}, "values": {"filled_shells": {"Mn 3d": {"electrons_per_atom": 5.6, "centre_eV": -3.02, "lower_mark_eV": -5.8, "upper_mark_eV": -1.0}, "Au 5d": {"electrons_per_atom": 9.7, "centre_eV": -4.86, "lower_mark_eV": -6.5, "upper_mark_eV": -2.6}, "Si 3p": {"electrons_per_atom": 2.9, "centre_eV": -4.62, "lower_mark_eV": null, "upper_mark_eV": -1.6}, "C 2p": {"electrons_per_atom": 3.4, "centre_eV": -5.31, "lower_mark_eV": -7.2, "upper_mark_eV": -3.0}}, "states_at_the_fermi_level_per_eV_per_atom": 0.35, "mean_states_per_eV_per_atom_in_ranges_from_the_fermi_level": {"−1.5 to 0 eV": 0.45, "−0.3 to 0 eV": 0.36, "0 to 0.3 eV": 0.38, "0 to 1.5 eV": 0.57}, "shares_at_the_fermi_level_percent": {"Mn 3d": 76, "C 2p": 7, "Si 3p": 5, "Au 5d": 2, "the rest": 10}, "states_at_the_fermi_level_per_eV_per_atom_of_its_element": {"Mn 3d": 0.53, "Au 5d": 0.056, "Si 3p": 0.15, "C 2p": 0.094}}, "ground_state": {"method": "r²SCAN", "program": "our DFT code", "energy_above_hull_meV_per_atom": 158, "magnetic_order": "antiferromagnetic"}, "notes_on_the_results": {"notes": ["Part of Si 3p lies far down, among the s bands, which pull its lower mark down to −9.3 eV, so that isn't given as a value.", "Within 1.5 eV of the Fermi level the density of states, per eV and atom and averaged over about 0.1 eV, is highest (1.04) at the lower end of that range. Within 1.5 eV of the Fermi level it is lowest (0.28) at −0.55 eV."]}, "run_times": {"this_property": ["Our DFT code, r²SCAN single point with density of states (16 atoms, 588 k-points, 2,028-point k-mesh for the density of states, spin-polarised): 1.7 min on 16 vCPUs (AMD EPYC)."]}}